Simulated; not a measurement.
{"title": "Dissociative adsorption, on bare monoclinic HfO₂(-111): SiMe₃(NMe₂) dissociates at its bond to NMe₂", "sort": "dissociative adsorption", "process": "Steps of this sort occur in an inhibitor's adsorption for area-selective deposition. These molecules and this surface are one of many combinations that were calculated for comparison, and need not be a working process.", "equation": "SiMe₃(NMe₂) → SiMe₃* + NMe₂*", "notation": "A star marks what is bound to the surface. Me is methyl and NMe₂ is dimethylamido.", "surface": "bare monoclinic HfO₂(-111)", "molecules": ["SiMe₃(NMe₂), (dimethylamino)trimethylsilane (DMATMS)"], "series": [{"series": "on several surfaces: SiMe₃(NMe₂) dissociates at its bond to NMe₂", "what_changes": "the surface", "here": "bare monoclinic HfO₂(-111)"}, {"series": "on bare monoclinic HfO₂(-111): SiMe₃L dissociates at its bond to L", "what_changes": "the ligand L", "here": "NMe₂"}, {"series": "on bare monoclinic HfO₂(-111): a precursor of Si dissociates at its bond to NMe₂", "what_changes": "the rest of the precursor", "here": "SiMe₃(NMe₂)"}], "method": {"slab": "The slab was cut from the bulk crystal, with 3 trilayers, of which the lowest is held. Its back is bare and relaxed. The cell has r²SCAN+rVV10's own lattice constants. For this record DFT relaxed all but the 36 held atoms of the slab's 108 (Hf₃₆O₇₂), in a periodic cell of 11.87 by 12.09 Å at 114° (1.31 nm²) that is 27.5 Å high.", "dft": "Plane-wave PAW DFT in our DFT code, with a cutoff of 540 eV (around which the plane waves fade out), the Γ point alone, Gaussian smearing of 0.01 eV and a dipole correction. Each gas is one molecule in a box, at the same cutoff. Structures were converged on r²SCAN+rVV10's own forces, to 0.03 eV/Å unless a doubt says otherwise, by our optimiser, in which a learned potential only chooses the next point. Each energy is then a single point with a search for lower electronic states, magnetic ones included. The values in HSE06-D3(BJ), rev-vdW-DF2, RPBE and ωB97M-V are such single points on r²SCAN+rVV10's structures, and not those methods' own minima or saddles. RPBE has no dispersion term, so can put a state that dispersion binds, as it does a large adsorbed molecule, far too high.", "search": "Paths were searched with the potential PET-MAD (PET-MAD-S 1.6, learned from r²SCAN without spin), with D3(BJ) added. From 8 choices of reacting atoms it relaxed 214 poses with the bonds half made, tried to climb from 33 of them to saddles, and drove the bonds from 20 other starts, and found 21 paths, repeats included. The choices were of these sorts: with the molecule's Si brought to an O atom bonded to two Hf, and its N to a Hf atom bonded to six O, across the bond between those; with the molecule's Si brought to an O atom bonded to two Hf, and its N to a Hf atom bonded to six O; with the molecule's Si brought to an O atom bonded to three Hf, and its N to a Hf atom bonded to six O, across the bond between those; with the molecule's Si brought to an O atom bonded to three Hf, and its N to a Hf atom bonded to six O; with the molecule's Si brought to an O atom bonded to four Hf, and its N to a Hf atom bonded to six O; with the molecule's Si brought to an O atom bonded to four Hf, and its N to a Hf atom bonded to six O, across the bond between those. A second learned potential made 160 further searches for saddles and relaxed 200 poses of the adsorbed gas. 3 of the lowest paths were then tried in DFT. The record gives one that runs downhill from the gas if there is one, and otherwise the lowest, preferring those without side reactions. Each saddle has a negative curvature in DFT, and was followed down on both sides. A lower path, or another reaction altogether, may exist. Any barrier between the gas and the path's start wasn't searched for in DFT.", "zero_point_terms": "They are harmonic, from the vibrations of 15 atoms at and around the reacting bonds, with all the others held. Each is for r²SCAN+rVV10's own states, and needn't suit a method whose value is between others. None is given for a value whose free molecule isn't wholly among those atoms. ", "warnings": "The optimiser's points go through the program's interface for dynamics, which can warn of a trajectory's energy whenever the search jumps to an unrelated structure. A real change of electronic state at a given structure shows against its single point, and is then listed as a doubt."}, "known_errors": ["This sort of step missed our check against measurements. Against 2 measured activation energies of water's and methanol's sticking on Si(001), with zero-point terms added, r²SCAN+rVV10 was off by 0.45 eV on average (123% of their mean size), and too low in each. On the same structures the error was 0.27 eV (74%) in HSE06-D3(BJ), 0.33 eV (92%) in rev-vdW-DF2, 0.15 eV (40%) in RPBE. An apparent activation energy of sticking is only a rough measure of the saddle's energy from the gas. No precursor was checked.", "In 97 random steps of this kind, searched with one potential, a second search with twice the tries found a path more than 0.1 eV lower, or one with no barrier, in 16, where barriers averaged 0.9 eV. Three slower ones hadn't ended, and neither search can find a mechanism that wasn't among its routes.", "On our structures, mostly of non-metals, VASP's single points repeated 133 of r²SCAN+rVV10's barriers to 0.008 eV on average (1% of their mean size), and 159 reaction energies to 0.012 eV (1%). A finer k-mesh moved such values by under 0.01 eV on average (under 1%), and by 0.17 eV at most.", "Energies are electronic ones, extrapolated to no smearing, with no zero-point, thermal or entropy terms and no spin–orbit coupling. They hold for this slab and coverage, and the slab's size wasn't varied for this case."], "reacting_bonds": {"site_and_mechanism": "with the molecule's Si brought to an O atom bonded to two Hf, and its N to a Hf atom bonded to six O, across the bond between those", "bonds_to_form": ["Si109–O107", "N123–Hf97"], "bonds_to_break": ["Si109–N123"], "bonds_free_to_break_or_stay": ["O107–Hf97"]}, "outcome": "One saddle was found on the path.", "values": [{"quantity": "barrier", "definition": "The energy of the saddle less that of the path's start.", "eV": {"r²SCAN+rVV10": 0.44, "HSE06-D3(BJ)": 0.38, "rev-vdW-DF2": 0.51, "RPBE": 0.81, "ωB97M-V": 0.44}, "agreement": "The slab's 4 methods with dispersion span 0.13 eV, or 30% of r²SCAN+rVV10's value.", "zero_point_term_to_add_eV": {"r²SCAN+rVV10": -0.02}}, {"quantity": "saddle's energy from the gas", "definition": "The energy of the saddle less that of the reactants apart. It's negative where the saddle lies below the gas's level.", "eV": {"r²SCAN+rVV10": -0.97, "HSE06-D3(BJ)": -1.11, "rev-vdW-DF2": -0.63, "RPBE": 1.11, "ωB97M-V": -1.07}, "agreement": "The slab's 4 methods with dispersion agree on the sign, and span 0.48 eV, or 49% of r²SCAN+rVV10's value. RPBE, without dispersion, has the opposite sign to r²SCAN+rVV10."}, {"quantity": "reverse barrier", "definition": "The energy of the saddle less that of the path's end.", "eV": {"r²SCAN+rVV10": 0.52, "HSE06-D3(BJ)": 0.53, "rev-vdW-DF2": 0.51, "RPBE": 0.58, "ωB97M-V": 0.51}, "agreement": "The slab's 4 methods with dispersion span 0.02 eV, or 4% of r²SCAN+rVV10's value.", "zero_point_term_to_add_eV": {"r²SCAN+rVV10": -0.02}}, {"quantity": "largest rise", "definition": "Each method's own largest rise from one state to a later one, between the reactants and the products, among the states that it calculated. In r²SCAN+rVV10 it's from the path's start to the saddle.", "eV": {"r²SCAN+rVV10": 0.44, "HSE06-D3(BJ)": 0.38, "rev-vdW-DF2": 0.51, "RPBE": 1.11, "ωB97M-V": 0.44}, "agreement": "The slab's 4 methods with dispersion span 0.13 eV, or 30% of r²SCAN+rVV10's value.", "zero_point_term_to_add_eV": {"r²SCAN+rVV10": -0.02}}, {"quantity": "adsorption energy", "definition": "The energy of the path's start less that of the reactants apart. It's negative where the gas binds, before it reacts. Only places near the reacting sites were searched.", "eV": {"r²SCAN+rVV10": -1.4, "HSE06-D3(BJ)": -1.48, "rev-vdW-DF2": -1.13, "RPBE": 0.31, "ωB97M-V": -1.51}, "agreement": "The slab's 4 methods with dispersion agree on the sign, and span 0.38 eV, or 27% of r²SCAN+rVV10's value. RPBE, without dispersion, has the opposite sign to r²SCAN+rVV10."}, {"quantity": "reaction energy", "definition": "The energy of the path's end less that of the reactants apart. It's negative where the step releases energy. The product is the minimum in which this path ends, and may not be the lowest.", "eV": {"r²SCAN+rVV10": -1.48, "HSE06-D3(BJ)": -1.64, "rev-vdW-DF2": -1.14, "RPBE": 0.54, "ωB97M-V": -1.59}, "agreement": "The slab's 4 methods with dispersion agree on the sign, and span 0.50 eV, or 34% of r²SCAN+rVV10's value. RPBE, without dispersion, has the opposite sign to r²SCAN+rVV10."}, {"quantity": "reaction energy to the lowest product found", "definition": "The same equation's energy, to the lowest product of a separate search over sites and conformers, which a learned potential proposed and DFT relaxed. No path to that product was calculated. This case's series take this value. Its route or site, before it relaxed: with the molecule's Si brought to an O atom bonded to two Hf, and its N to a Hf atom bonded to six O, across the bond between those. In it Hf97 is bonded to O73, O76, O100, O103, O94, O107 and N123; O107 is bonded to Si109, Hf83 and Hf97; Si109 is bonded to O107, C110, C114 and C118; N123 is bonded to C124, C122, Hf90 and Hf97.", "eV": {"r²SCAN+rVV10": -1.93, "HSE06-D3(BJ)": -2.07, "rev-vdW-DF2": -1.54, "RPBE": 0.27, "ωB97M-V": -2.1}, "agreement": "The slab's 4 methods with dispersion agree on the sign, and span 0.56 eV, or 29% of r²SCAN+rVV10's value. RPBE, without dispersion, has the opposite sign to r²SCAN+rVV10."}], "notes": ["No rate is given, since the barrier or the vibrations that were calculated don't support one."], "states": {"about": "All of these are r²SCAN+rVV10's, unless a key names another method. An atom's number is its place in the cell, and a bonded neighbour is any atom within about 1.3 times the sum of the covalent radii, which at a saddle can be a mere contact. Energies count from the surface before the step, with any arriving gas far away. An imaginary wavenumber is from DFT's curvature along a direction that the optimiser's model gave, so its size is a lower limit. A slab's gap and edges are those of the whole thin slab at its k-points, surface states and underside included, so they aren't the material's own. Where a molecule has no bound empty level, its LUMO is a state of its box. The dipole is the whole cell's, and is positive where its positive end is on top.", "in_order": [{"state": "the surface before the step", "is": "a minimum", "lengths_Å": {"O107–Hf97": 1.97}, "bonded_neighbours_Å": {"Hf97": "O107 1.97, O73 1.99, O94 2.11, O76 2.24, O100 2.26, O103 2.26", "O107": "Hf83 1.97, Hf97 1.97"}, "bader_charges_e": {"Hf97": 2.69, "O107": -1.25}, "gap_eV": {"r²SCAN+rVV10": 4.56, "HSE06-D3(BJ)": 5.67}, "band_edges_from_the_vacuum_eV": {"r²SCAN+rVV10": {"highest_filled": -6.86, "lowest_empty": -2.3}, "HSE06-D3(BJ)": {"highest_filled": -7.54, "lowest_empty": -1.87}}, "dipole_e_Å": 0.0}, {"state": "the arriving gas", "is": "a molecule of SiC₅H₁₅N", "lengths_Å": {"Si109–N123": 1.73}, "bonded_neighbours_Å": {"Si109": "N123 1.73, C114 1.87, C110 1.87, C118 1.88", "N123": "C124 1.45, C122 1.45, Si109 1.73"}, "bader_charges_e": {"Si109": 3.02, "N123": -1.51}, "homo_lumo_gap_eV": {"r²SCAN+rVV10": 4.76, "HSE06-D3(BJ)": 5.13}}, {"state": "the path's start", "is": "a minimum", "energy_eV": -1.4, "lengths_Å": {"Si109–O107": 3.01, "N123–Hf97": 2.49, "Si109–N123": 1.82, "O107–Hf97": 1.99}, "bonded_neighbours_Å": {"Hf97": "O107 1.99, O73 2.07, O94 2.13, O100 2.25, O103 2.27, O76 2.30, N123 2.49", "O107": "Hf83 1.96, Hf97 1.99", "Si109": "N123 1.82, C114 1.86, C110 1.87, C118 1.88", "N123": "C122 1.48, C124 1.49, Si109 1.82, Hf97 2.49"}, "bader_charges_e": {"Hf97": 2.71, "O107": -1.26, "Si109": 2.98, "N123": -1.45, "sum over the atoms from the gas": 0.06}, "gap_eV": {"r²SCAN+rVV10": 4.54, "HSE06-D3(BJ)": 5.64}, "dipole_e_Å": 0.56}, {"state": "the saddle", "is": "a saddle", "energy_eV": -0.97, "lengths_Å": {"Si109–O107": 1.77, "N123–Hf97": 2.24, "Si109–N123": 2.12, "O107–Hf97": 2.14}, "angles_deg": {"N123–Si109–O107": 78, "Hf97–O107–Si109": 114, "Si109–N123–Hf97": 98, "O107–Hf97–N123": 68}, "imaginary_wavenumber_per_cm": 53, "bonded_neighbours_Å": {"Hf97": "O94 2.09, O73 2.10, O107 2.14, O103 2.20, O76 2.21, O100 2.30, N123 2.24", "O107": "Si109 1.77, Hf83 2.04, Hf97 2.14", "Si109": "O107 1.77, C114 1.89, C118 1.92, C110 1.96, N123 2.12", "N123": "C124 1.47, C122 1.47, Si109 2.12, Hf97 2.24"}, "bader_charges_e": {"Hf97": 2.71, "O107": -1.47, "Si109": 3.0, "N123": -1.31, "sum over the atoms from the gas": 0.13}, "gap_eV": {"r²SCAN+rVV10": 3.26, "HSE06-D3(BJ)": 4.23}, "dipole_e_Å": -0.03}, {"state": "the path's end", "is": "a minimum", "energy_eV": -1.48, "lengths_Å": {"Si109–O107": 1.67, "N123–Hf97": 2.16, "Si109–N123": 3.63, "O107–Hf97": 2.24}, "bonded_neighbours_Å": {"Hf97": "N123 2.16, O76 2.17, O73 2.18, O94 2.19, O103 2.20, O100 2.20, O107 2.24", "O107": "Si109 1.67, Hf83 2.14, Hf97 2.24", "Si109": "O107 1.67, C114 1.86, C118 1.87, C110 1.88", "N123": "C122 1.45, C124 1.46, Hf97 2.16"}, "bader_charges_e": {"Hf97": 2.71, "O107": -1.55, "Si109": 3.04, "N123": -1.22, "sum over the atoms from the gas": 0.23}, "gap_eV": {"r²SCAN+rVV10": 3.11, "HSE06-D3(BJ)": 4.07}, "dipole_e_Å": 0.3}]}, "structures": {"about": "Positions in Å of the reacting groups and the atoms that hold them, with the vacuum along +z. The slab is periodic in its plane, so two bonded atoms may be printed a cell apart. The minima and saddles are r²SCAN+rVV10's.", "the path's start": "O73 0.38 10.05 12.32; O76 -2.39 10.94 12.64; Hf83 2.07 9.13 13.30; O94 0.76 12.51 13.90; Hf97 -0.54 10.82 14.01; O100 -1.73 8.93 14.17; O103 -1.69 12.76 14.29; O107 1.07 9.94 14.78; Si109 -0.31 9.46 17.41; C110 -0.47 7.76 16.63; H111 0.16 7.73 15.74; H112 -0.10 7.02 17.34; H113 -1.51 7.51 16.40; C114 1.46 9.87 17.79; H115 1.90 9.03 18.34; H116 1.54 10.75 18.43; H117 2.04 10.03 16.88; C118 -1.23 9.36 19.04; H119 -1.31 10.32 19.56; H120 -0.68 8.69 19.70; H121 -2.24 8.95 18.94; C122 -2.58 10.72 16.60; N123 -1.10 10.78 16.44; C124 -0.64 12.08 17.00; H125 -2.94 9.73 16.32; H126 -3.05 11.48 15.97; H127 -2.88 10.92 17.63; H128 0.41 12.23 16.74; H129 -0.75 12.12 18.09; H130 -1.23 12.89 16.57", "the saddle": "O73 0.45 10.08 12.33; O76 -2.36 10.93 12.66; Hf83 2.12 9.09 13.23; O94 0.77 12.49 13.87; Hf97 -0.59 10.90 13.97; O100 -1.71 8.90 14.18; O103 -1.69 12.78 14.26; O107 1.04 9.80 14.82; Si109 0.86 9.44 16.54; C110 1.64 7.66 16.30; H111 2.44 7.62 15.56; H112 2.07 7.33 17.25; H113 0.88 6.90 16.04; C114 2.26 10.46 17.30; H115 3.05 9.78 17.62; H116 1.96 11.04 18.17; H117 2.70 11.15 16.58; C118 -0.17 8.81 18.03; H119 -0.57 9.61 18.65; H120 0.49 8.20 18.66; H121 -1.01 8.16 17.74; C122 -2.04 10.60 16.66; N123 -0.67 10.88 16.21; C124 -0.27 12.15 16.84; H125 -2.33 9.58 16.42; H126 -2.75 11.31 16.20; H127 -2.14 10.73 17.75; H128 0.70 12.48 16.48; H129 -0.21 12.03 17.93; H130 -1.01 12.93 16.64", "the path's end": "O73 0.40 9.99 12.39; O76 -2.36 10.93 12.64; Hf83 2.10 9.08 13.24; O94 0.76 12.47 13.95; Hf97 -0.72 10.85 14.06; O100 -1.59 8.83 13.99; O103 -1.66 12.83 14.19; O107 1.08 9.87 14.95; Si109 1.30 9.47 16.56; C110 2.75 8.32 16.86; H111 3.72 8.79 16.67; H112 2.71 8.02 17.91; H113 2.69 7.40 16.27; C114 1.61 11.06 17.48; H115 1.75 10.88 18.55; H116 0.77 11.76 17.37; H117 2.50 11.55 17.10; C118 -0.19 8.55 17.24; H119 -0.85 9.21 17.79; H120 0.13 7.76 17.92; H121 -0.78 8.10 16.44; C122 -3.05 9.80 16.23; N123 -2.02 10.71 15.77; C124 -2.05 11.84 16.70; H125 -3.04 8.84 15.69; H126 -4.05 10.26 16.16; H127 -2.93 9.50 17.28; H128 -1.24 12.54 16.51; H129 -1.94 11.48 17.73; H130 -2.99 12.40 16.65"}, "run_times": ["search for the step's paths with the learned potential PET-MAD and D3(BJ) (130 atoms): 5,695 s on 16 vCPUs (AMD EPYC).", "first guesses at the step's saddles with the learned potential PET-MAD and D3(BJ) (130 atoms): 668 s on 16 vCPUs (AMD EPYC).", "searches for saddles and their ends with a learned potential, and not DFT, 3 runs (130 atoms): 33 to 369 s each on one shared H100.", "turning groups about their bonds, with no energies: 2 s on 4 vCPUs (Intel Xeon).", "relaxations with a learned potential, and not DFT, 2 runs (130 atoms): 25 to 29 s each on one shared H100.", "checks of the proposed structures with the learned potential PET-MAD and D3(BJ), 2 runs (130 atoms): 33 to 281 s each on 8 vCPUs (AMD EPYC).", "r²SCAN+rVV10 relaxation in our DFT code, with the learned potential PET-MAD choosing the steps, 9 runs (108 to 130 atoms): 40 to 134 s each on 16 vCPUs (AMD EPYC, Intel Xeon).", "r²SCAN+rVV10 single point in our DFT code, with a search for lower electronic states, 12 runs (108 to 130 atoms): 84 to 264 s each on 16 vCPUs (AMD EPYC).", "r²SCAN+rVV10 relaxation of a molecule in our DFT code, with the learned potential PET-MAD choosing the steps (22 atoms): 37 s on 8 vCPUs (AMD EPYC).", "r²SCAN+rVV10 single point of a molecule in our DFT code, with a search for lower electronic states (22 atoms): 52 s on 8 vCPUs (AMD EPYC).", "r²SCAN+rVV10 search for saddles and their ends in our DFT code, with the learned potential PET-MAD choosing the steps (130 atoms): 1,435 s on 16 vCPUs (AMD EPYC).", "search for the lowest product with the learned potential PET-MAD and D3(BJ) (130 atoms): 955 s on 16 vCPUs (AMD EPYC).", "rev-vdW-DF2 single point in our DFT code, with a search for lower electronic states, 2 runs (108 to 130 atoms): 39 to 101 s each on 16 vCPUs (AMD EPYC).", "RPBE single point in our DFT code, with a search for lower electronic states, 2 runs (108 to 130 atoms): 36 to 87 s each on 16 vCPUs (AMD EPYC).", "HSE06-D3(BJ) single point in our DFT code, with a search for lower electronic states, 2 runs (108 to 130 atoms): 20 to 21 s each on one H200.", "ωB97M-V single point in our DFT code, with a search for lower electronic states, 2 runs (108 to 130 atoms): 45 to 51 s each on one H200.", "rev-vdW-DF2 single point of a molecule in our DFT code, with a search for lower electronic states (22 atoms): 30 s on 8 vCPUs (AMD EPYC).", "RPBE single point of a molecule in our DFT code, with a search for lower electronic states (22 atoms): 18 s on 8 vCPUs (AMD EPYC).", "HSE06-D3(BJ) single point of a molecule in our DFT code, with a search for lower electronic states (22 atoms): 15 s on one H200.", "ωB97M-V single point of a molecule in our DFT code, with a search for lower electronic states (22 atoms): 19 s on one H200.", "rev-vdW-DF2 single points on 3 structures in our DFT code, with a search for lower electronic states (130 atoms): 263 s on 16 vCPUs (AMD EPYC).", "RPBE single points on 3 structures in our DFT code, with a search for lower electronic states (130 atoms): 276 s on 16 vCPUs (AMD EPYC).", "HSE06-D3(BJ) single points on 3 structures in our DFT code, with a search for lower electronic states (130 atoms): 73 s on one H200.", "ωB97M-V single points on 3 structures in our DFT code, with a search for lower electronic states (130 atoms): 164 s on one H200.", "r²SCAN+rVV10 force constants by finite differences in our DFT code, 4 runs (108 to 130 atoms): 638 to 1,853 s each on 16 vCPUs (AMD EPYC).", "r²SCAN+rVV10 force constants by finite differences in our DFT code (22 atoms): 278 s on 8 vCPUs (AMD EPYC)."]}